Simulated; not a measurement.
{"formula": "Sr3Mg2Cu2Sb4", "space_group": "P-3m1", "property": "relaxed structure and formation energy", "method": {"name": "r²SCAN+rVV10", "program": "dft", "known_error": "On compounds with a large volume per atom in our tests, it missed measured formation enthalpies by 0.06 eV per atom and volumes by 1.7% on average. Its competing phases and elements may have used one too. Put on one zero, their energies agreed within 0.13 meV per atom in nine of ten, but about one magnetic run in fifty ended in another state."}, "notes": ["A learned potential took the relaxation's first steps, and DFT finished it. No distortion of lower symmetry was looked for, except any that an order of spins or orbitals brings, so the crystal may be unstable against one.", "The values with spin–orbit coupling rest on a further run, with no atom moved. All the others leave it out.", "The hull is built from a list of measured and predicted phases of these elements, in the same method. Most of those were relaxed by a learned potential and then loosely by DFT, which in a few left the potential's cell as it was.", "In our tests the cohesive energies of 22 transition metals missed by 0.4 eV per atom on average, and a compound carries its elements' errors in proportion.", "A label such as Sr1 counts that element's sites, in the structure's order.", "Our list of phases has no other structure of this formula, so none was compared.", "With spin–orbit coupling a gap in r²SCAN+rVV10 is usually too narrow, so it needn't be nearer the real one than the gap without."], "caution": "Some of these results are doubtful; see the notes after them.", "structure": {"cell": {"a": 4.58, "c": 16.632}, "sites": [["Sr", "1a", 0, 0, 0], ["Sr", "2c", 0, 0, 0.2612], ["Mg", "2d", "1/3", "2/3", 0.4408], ["Cu", "2d", "1/3", "2/3", 0.8687], ["Sb", "2d", "1/3", "2/3", 0.1305], ["Sb", "2d", "1/3", "2/3", 0.6158]], "relaxed_in": "r²SCAN+rVV10", "before_relaxation": {"source": "a calculated one from the Alexandria database", "space_group": "P-3m1", "cell": {"a": 4.629, "c": 16.793}, "sites": [["Sr", "1a", 0, 0, 0], ["Sr", "2c", 0, 0, 0.2617], ["Mg", "2d", "1/3", "2/3", 0.441], ["Cu", "2d", "1/3", "2/3", 0.8679], ["Sb", "2d", "1/3", "2/3", 0.1308], ["Sb", "2d", "1/3", "2/3", 0.616]]}}, "values": {"formation_energy_eV_per_atom": -0.865, "energy_above_hull_meV_per_atom": 11, "cohesive_energy_eV_per_atom": 3.49, "band_gap_eV": 0.46, "gap_is_direct": false, "least_direct_gap_eV": 1.12, "density_g_per_cm3": 5.09, "volume_Å3_per_atom": 27.47, "magnetic_order": "none", "formation_energy_with_spin_orbit_eV_per_atom": -0.865, "band_gap_with_spin_orbit_eV": 0.33, "least_direct_gap_with_spin_orbit_eV": 1.0, "dimensions_of_bonding": 3, "is_polar": false, "nearest_neighbours_Å": {"Cu–Sb": 2.64, "Mg–Sb": 2.81, "Sr–Sb": 3.34}, "neighbours": {"Sr1": "6 Sb at 3.42 Å and 6 Cu at 3.43 Å", "Sr2": "6 Sb (3 at 3.34 and 3 at 3.42 Å) and 3 Cu at 3.42 Å", "Mg": "4 Sb (3 at 2.81 and 1 at 2.91 Å) and 3 Mg at 3.30 Å", "Cu": "3 Sb at 2.64 Å and 6 Sr (3 at 3.42 and 3 at 3.43 Å)", "Sb1": "3 Cu at 2.64 Å and 6 Sr at 3.42 Å", "Sb2": "4 Mg (3 at 2.81 and 1 at 2.91 Å) and 3 Sr at 3.34 Å"}, "shortest_distances_of_other_pairs_Å": {"Sr–Mg": 3.99}, "lowest_mixture_of_other_formulas": [{"formula": "SrCuSb", "space_group": "P6_3/mmc", "share_of_atoms": 0.545, "formation_energy_eV_per_atom": -0.83, "structure_is_from": "the Materials Project"}, {"formula": "SrMg2Sb2", "space_group": "P-3m1", "share_of_atoms": 0.455, "formation_energy_eV_per_atom": -0.931, "structure_is_from": "the Materials Project"}], "energy_above_that_mixture_meV_per_atom": 11}, "notes_on_the_results": {"notes": ["With a gap as narrow as this crystal's, r²SCAN+rVV10 can put the wrong valley lowest, as it does in Ge.", "The formation energy is relative to fcc Sr (ferromagnetic in r²SCAN+rVV10, unlike the real metal; the moments lower it by about 8 meV per atom), hcp Mg, fcc Cu and rhombohedral Sb.", "No moments survive from a start with parallel spins.", "The band gap is indirect, from Γ to M. The least direct gap lies at Γ.", "In r²SCAN+rVV10, a gap as narrow as this crystal's is often half the real one, or less."]}, "run_times": {"relaxation_and_ground_state": ["The learned potential PET-MAD, first guess at the structure, which DFT may not use (11 atoms): 9 s on 4 vCPUs (AMD EPYC).", "r²SCAN+rVV10 single point, 4 runs (11 atoms): from 11 s (36 k-points, spin-polarised) to 19 s (256 k-points) on 4 vCPUs (AMD EPYC), summing to 55 s.", "r²SCAN+rVV10 relaxation (11 atoms, 98 k-points, 5 steps): 10 s on 16 vCPUs (AMD EPYC).", "r²SCAN+rVV10 single point with band energies (11 atoms, 98 k-points, bands at 69 k-points): 12 s on 16 vCPUs (AMD EPYC).", "r²SCAN+rVV10 single point with band energies (11 atoms, 98 k-points, bands at 12 k-points): 11 s on 4 vCPUs (AMD EPYC).", "r²SCAN+rVV10+SOC single point with band energies, 2 runs (11 atoms, 72 k-points): 12 s (bands at 9 k-points) and 16 s (with a search for the band edges over many further k-points) on 16 vCPUs (AMD EPYC).", "Together these used 18 vCPU-minutes."]}}